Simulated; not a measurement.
{"formula": "FeIr3Al4", "space_group": "P4/mmm", "property": "Mössbauer parameters", "of": {"nucleus": "57Fe"}, "method": {"name": "r²SCAN", "program": "dft", "known_error": "In our tests its isomer shifts missed 37 measured ones by 0.07 mm/s on average, and its splittings were typically a quarter off, but far more in FeSi, FeP and FeSe and where d orbitals are nearly degenerate."}, "notes": ["The parameters are for atoms at rest. Velocities are for the γ ray of 14.41 keV. The splitting has the sign of eQVzz, for the excited level's tabulated quadrupole moment Q of +160 mb (Stone, IAEA, INDC(NDS)-0833, 2021).", "The isomer shift is against α-iron, at room temperature, from the density at the nucleus by a straight line that is fitted to the measured shifts of 37 sites.", "Spin–orbit coupling is left out, which can move the gradients at and beside Ir. In our tests it moved some heavy elements' by next to nothing, and Bi's in Bi₂Se₃ by over half.", "The remaining notes are on the crystal's structure and ground state.", "r²SCAN puts the magnetic metals Cr, Fe and Co too low in energy beside many of their compounds, so one that has been made can seem unstable, most of all where that element is among its competing phases."], "caution": "The crystal's structure or ground state is in some doubt; see the notes after the results.", "structure": {"cell": {"a": 2.953, "c": 11.839}, "sites": [["Fe", "1a", 0, 0, 0], ["Ir", "1b", 0, 0, 0.5], ["Ir", "2g", 0, 0, 0.2446], ["Al", "2h", 0.5, 0.5, 0.112], ["Al", "2h", 0.5, 0.5, 0.3709]], "relaxed_in": "r²SCAN", "starting_structure": "a calculated one from the Alexandria database"}, "values": {"sites": {"Fe": {"isomer_shift_mm_per_s": 0.27, "quadrupole_splitting_mm_per_s": 0.34, "Vzz_1e21_V_per_m2": 2.07, "asymmetry": 0, "Vzz_axis": "along c"}}}, "ground_state": {"method": "r²SCAN", "program": "dft", "energy_above_hull_meV_per_atom": 26, "magnetic_order": "none"}, "notes_on_the_results": {"notes": ["By Löwdin's projections, Fe's d orbitals hold 7.18 electrons, and dxy + dx²−y² − (dxz + dyz)/2 − dz² is +0.06, with z along the axis of Vzz. These counts move charge from anions to cations, so they compare only between sites with like neighbours, and to about 0.03 electron. A positive imbalance makes Vzz more positive, but uneven p orbitals, which aren't counted, often outweigh it.", "The remaining notes are on the crystal's structure and ground state.", "Another structure of this formula, one built by analogy with a form of RhIr₃Al₄, in space group I4/mmm, lies 18 meV per atom below the crystal."]}, "run_times": {"this_property": ["r²SCAN single point with electric field gradients (8 atoms, 3,920 k-points): 14 s on 16 vCPUs (AMD EPYC).", "r²SCAN single point with electric field gradients (8 atoms, 1,800 k-points): 22 s on 4 vCPUs (AMD EPYC).", "r²SCAN single point (8 atoms, 864 k-points): 17 s on 4 vCPUs (AMD EPYC).", "Together these used 6.3 vCPU-minutes."]}}